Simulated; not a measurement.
{"formula": "Fe2Al", "space_group": "I4/mmm", "property": "optical response and colour of a metal", "method": {"name": "r²SCAN", "program": "dft", "known_error": "In our tests on 21 metals, its reflectance near 633 nm missed the measured one by 4 percentage points in the median, but by 19 to 28 in copper, TiN and AuAl₂, and in an earlier test by 38 in VN."}, "notes": ["The spectrum is that of independent particles, without local fields or spin–orbit coupling. The free electrons' damping isn't calculated, but taken as 0.1 eV. The transitions between bands are smeared by 0.1 eV, and their lifetimes, which would smooth peaks and dips, are left out.", "A reflectance is a flat surface's at normal incidence, and the colour is that of its mirror reflection in daylight. They and ε are means over polarisations. The film is free-standing and has that mean ε, and the sunlight is AM1.5G. The sphere is far smaller than the wavelength, and a value for a range is a mean over photon energy. The dip is the lowest clear local minimum from 390 to 750 nm, and its place is only rough.", "These are the figures of the magnetic order that is given, and can change much with that order. The plasma energy and colour can be far off if the moments are false.", "The lowest plasmon is taken as the first energy at which ε₁ rises through zero with an ε₂ under 2, or under 5 if that zero is sharp. The strongest peak of energy loss can lie far higher. Over 8 eV ε₁ often grazes zero, so the plasmon can be many eV wide, and another zero could have counted. Its energy hasn't been tested against measurement.", "The remaining notes are on the crystal's structure and ground state.", "r²SCAN puts the magnetic metals Cr, Fe and Co too low in energy beside many of their compounds, so one that has been made can seem unstable, most of all where that element is among its competing phases.", "r²SCAN can give a metal moments that are too large, or that the real one lacks, and can choose the wrong order."], "structure": {"cell": {"a": 3.019, "c": 8.164}, "sites": [["Fe", "4e", 0, 0, 0.3253], ["Al", "2a", 0, 0, 0]], "relaxed_in": "r²SCAN", "starting_structure": "a calculated one from the Alexandria database"}, "values": {"unscreened_plasma_energy_of_free_electrons_eV": 6.33, "least_unscreened_plasma_energy_over_polarisations_eV": 6.07, "polarisation_of_plasmon_and_onset": "along c", "lowest_plasmon_eV": 18.32, "interband_onset_eV": null, "reflectance_percent": {"450 nm": 48, "550 nm": 49, "633 nm": 53, "650 nm": 53}, "permittivity_at_633_nm": {"ε1": -3.0, "ε2": 15}, "dip_in_reflectance": {"wavelength_nm": 560, "reflectance_percent": 49}, "interband_ε2": {"0.5 eV": 26, "0.75 eV": 32, "1 eV": 22, "1.25 eV": 17, "1.5 eV": 16, "2 eV": 14, "3 eV": 11, "5 eV": 6.0}, "plasmonic_quality_−ε1/ε2_at_633_nm": 0.21, "colour_CIELAB": {"L*": 77, "a*": -1, "b*": 3, "C*": 3}, "sunlight_absorbed_by_an_opaque_piece_percent": 38, "daylight_through_a_10_nm_film_percent": 30, "width_of_hyperbolic_range_eV": 0.0, "absorption_of_a_small_sphere_in_water_um2_per_um3": {"400 to 700 nm": 20, "700 to 1350 nm": 6.4}, "mean_interband_ε2_from_800_to_2500_nm": 23}, "ground_state": {"method": "r²SCAN", "program": "dft", "energy_above_hull_meV_per_atom": 27, "magnetic_order": "ferromagnetic"}, "notes_on_the_results": {"notes": ["The free electrons' plasma energy is 6.33 eV (6.1 across c and 6.8 along c). The plasmon is given for light polarised along c, where the crystal conducts best. That polarisation's ε₁ first rises through zero at 2.08 eV, but with an ε₂ of 11 that is too damped to count as a plasmon. The lowest zero that is sharp, or has little loss, is the plasmon at 18.32 eV. By axis, the lowest plasmons are: 6.79 eV (a zero at 2.99 eV is too damped) across c and none under 8 eV (a zero at 2.08 eV is too damped) along c.", "Up to 8 eV, the mean ε₂ of the transitions between bands has local peaks of 33 at 0.7 eV, 8.5 at 6.2 eV and 9.1 at 7.4 eV. For light polarised along c, the ε₂ of the transitions between bands is already over 1 at 0.3 eV, the lowest energy that is looked at, so no onset is given. A clear window, in which it stays under 1 just above the plasmon, is looked for only where the plasmon lies under 5 eV.", "At 633 nm, depending on the polarisation, it reflects 56% across c and 46% along c, a contrast of 10 points.", "The absorption of a small sphere of it in water has no strong, clear peak between 0.5 and 5 eV, but rises to 71 μm² per μm³ by 5 eV. The sphere's plasmon needs ε₁ near −3.5 and a small ε₂.", "From 4.95 eV to 5.75 eV, ε₁ is negative for one polarisation and positive for another, and that is the widest of several such stretches. But to count as hyperbolic it has to be larger in size than ε₂ in both, and no such range is 0.05 eV wide. Within that stretch it comes nearest at 5.51 eV, where ε is 1.6 + 5.7i across c and −1.3 + 4.8i along c.", "The remaining notes are on the crystal's structure and ground state.", "The crystal lies 27 meV per atom above another structure of this formula, one from Alexandria in space group P-3m1."]}, "run_times": {"this_property": ["r²SCAN single point with independent-particle optics (3 atoms, 6,561 k-points, 23 empty bands, k·p interpolation between the k-points, spin-polarised): 8.4 min on 4 vCPUs (AMD EPYC)."]}}